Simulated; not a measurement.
{"formula": "C2H3KS3", "space_group": "P2_1/c", "property": "surface energy and band edges", "of": {"face": "(1 0 0)", "termination": "H, with 2 H at 0.24 Å, C at 0.50 Å and 2 S at 2.23 Å beneath it as cut"}, "method": {"name": "r²SCAN+rVV10 on a slab, with HSE06 for the band edges that are marked so", "program": "dft", "known_error": "In our tests on ten faces, ionisation energies were on average 0.4 eV off in HSE06 and 0.8 in r²SCAN, and up to 1.1 and 1.7 too low (MgO), and seven faces' affinities 0.3 and 0.4 eV off on average, and up to 0.9 and 1.2; the surface energy is untested."}, "notes": ["Layers, chains or molecules can stay where the learned potential left them, with forces under the limit, so the outer atoms' moves are unsure.", "The cut isn't flat, but goes round some atoms.", "The cut breaks no bond between nearest neighbours.", "The slab is bare and stoichiometric. A learned potential (PET-OMat) chose its cut and starting positions, from which r²SCAN+rVV10 relaxed it, with its middle held. A reconstruction may have been missed.", "The remaining notes are on the crystal's structure and ground state.", "The gap in r²SCAN+rVV10 is typically 20 to 30% too narrow, by our tests."], "structure": {"cell": {"a": 7.552, "b": 6.519, "c": 12.718, "beta": 91.39}, "sites": [["K", "4e", 0.0022, 0.1793, 0.1181], ["C", "4e", 0.2067, 0.1964, 0.3835], ["C", "4e", 0.4541, 0.5388, 0.1656], ["H", "4e", 0.3879, 0.0315, 0.7319], ["H", "4e", 0.4165, 0.0383, 0.5923], ["H", "4e", 0.4216, 0.7014, 0.1603], ["S", "4e", 0.0189, 0.679, 0.1285], ["S", "4e", 0.3122, 0.0096, 0.3078], ["S", "4e", 0.3205, 0.1297, 0.9548]], "relaxed_in": "r²SCAN+rVV10", "starting_structure": "a measured one from the Crystallography Open Database", "slab": {"atoms": 108, "thickness_A": 22.6, "surface_cell": {"a": 6.52, "b": 12.72, "gamma": 90.0}}}, "values": {"surface_energy_J_per_m2": 0.13, "cleavage_energy_meV_per_A2": 15.9, "ionisation_energy_eV": 4.93, "electron_affinity_eV": 2.46, "ionisation_energy_hse06_eV": 5.44, "electron_affinity_hse06_eV": 2.16, "gap_at_face_eV": 2.47, "tensile_surface_stress_averaged_over_directions_N_per_m": 0.0, "outer_atoms_move_out_from_slab_middle_A": {"H": -0.02}}, "ground_state": {"method": "r²SCAN+rVV10", "program": "dft", "energy_above_hull_meV_per_atom": 99, "magnetic_order": "none"}, "run_times": {"this_property": ["The learned potential PET-OMat, first guess at the structure, which DFT may not use (36 atoms): 13 s on 4 vCPUs (AMD EPYC).", "The learned potential PET-OMat, screening and relaxations of candidate slabs, 4 runs: from 3.2 min (at most 128 atoms, 1 face) to 22 min (at most 128 atoms, 12 faces) on 16 vCPUs (AMD EPYC), summing to 44 min.", "r²SCAN+rVV10 relaxation in a fixed cell, 9 runs (cell with vacuum): from 30 s (72 atoms, 9 k-points, 5 steps) to 2.3 min (108 atoms, 6 k-points, 12 steps) on 16 vCPUs (AMD EPYC), summing to 9.4 min.", "r²SCAN+rVV10 single point, 15 runs: from 9 s (36 atoms, 24 k-points) to 50 s (108 atoms, 8 k-points, cell with vacuum) on 16 vCPUs (AMD EPYC), summing to 4.9 min.", "r²SCAN+rVV10 single point (36 atoms, 4 k-points, cell with vacuum): 22 s on 4 vCPUs (AMD EPYC).", "r²SCAN+rVV10 single point with band energies, 5 runs: from 6 s (36 atoms, 18 k-points, bands at 1 k-point) to 79 s (108 atoms, 8 k-points, bands at 14 k-points, cell with vacuum) on 16 vCPUs (AMD EPYC), summing to 3.9 min.", "HSE06 single point with band energies (36 atoms, 18 k-points, bands at 4 k-points): 33 s on 32 vCPUs (AMD EPYC).", "HSE06 single point, 4 runs (cell with vacuum): from 23 s (36 atoms, 4 k-points) to 60 s (72 atoms, 2 k-points) on 16 vCPUs (AMD EPYC), summing to 2.5 min.", "Together these used 18 vCPU-hours.", "These runs were for 5 cuts of its faces together."]}}